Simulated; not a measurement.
{"formula": "Pb2PdBr6", "space_group": "P2_1/c", "property": "Seebeck coefficient against doping and temperature", "of": {"carriers": "electrons"}, "method": {"name": "Boltzmann equation at a constant relaxation time, on r²SCAN's bands with spin–orbit coupling and without rVV10", "program": "The DFT code and BoltzTraP2 26.3.1", "known_error": "In our only tests with gaps over 1 eV in r²SCAN, on three oxides and TiCoSb, whose gaps reach 2.2 eV, it fell short of all 14 measured coefficients, typically by a third. Our checks add no k-points between the lines that a note describes, so a value can occasionally be off by several times what they show, above all where many bands cross near an edge, as in a supercell."}, "notes": ["Each mass is that of one parabolic band with as many electrons and the same conductivity or Seebeck coefficient. Those are of the electrons alone, and count the undoped crystal's own among them.", "The values without an axis are for grains of all orientations side by side. In so low a symmetry the axes are the conductivity's principal ones, which are found anew at each doping and temperature.", "While one sign of carrier conducts, the coefficient depends on how the relaxation time changes with energy, and not on its length. The second set of values has scattering in proportion to the density of states, which in doped crystals missed measurements by more, nearly always falling short, and sometimes had the wrong sign.", "The highest power factor is sought among the dopings of 10¹⁷ to 10²¹ per cm³ that give the coefficient the carriers' own sign, and leave the Fermi level within 0.5 eV of the gap.", "Doping only moves the Fermi level in the static crystal's bands, which is crude at 10²¹ per cm³. Phonon drag and polarons are left out, and whether the crystal can be so doped or so heated isn't calculated.", "The remaining notes are on the crystal's structure and ground state.", "In our tests on compounds of Rh, Ir, Pd, Pt or Au with oxygen or a halogen, the gap in r²SCAN+rVV10 was typically 30 to 50% narrower than HSE06's, which may itself be too wide."], "caution": "Some of these results are doubtful; see the notes after them.", "values": {"net_doping_per_cm3": [1e+18, 1e+19, 1e+20, 1e+21], "seebeck_coefficient_microvolt_per_K": {"300 K": [-668, -470, -276, -101], "600 K": [-732, -533, -335, -135], "900 K": [-611, -550, -352, -147]}, "seebeck_coefficient_with_scattering_by_density_of_states_microvolt_per_K": {"300 K": [-602, -404, -209, -42], "600 K": [-688, -490, -292, -101], "900 K": [-566, -524, -328, -129]}, "seebeck_coefficient_by_axis_microvolt_per_K": {"best conducting": {"300 K": [-678, -480, -287, -116], "600 K": [-743, -545, -346, -145], "900 K": [-581, -557, -361, -155]}, "second": {"300 K": [-668, -470, -275, -103], "600 K": [-732, -534, -336, -136], "900 K": [-614, -550, -353, -148]}, "third": {"300 K": [-654, -455, -258, -67], "600 K": [-707, -508, -309, -107], "900 K": [-680, -530, -332, -126]}}, "conductivity_over_relaxation_time_1e18_per_ohm_m_s": {"300 K": [0.011, 0.11, 1.1, 8.0], "600 K": [0.0065, 0.065, 0.63, 5.2], "900 K": [0.0053, 0.044, 0.43, 3.7]}, "conductivity_over_relaxation_time_by_axis_1e18_per_ohm_m_s": {"best conducting": {"300 K": [0.013, 0.13, 1.2, 10], "600 K": [0.0081, 0.081, 0.8, 6.8], "900 K": [0.0071, 0.058, 0.57, 4.9]}, "second": {"300 K": [0.013, 0.12, 1.2, 8.9], "600 K": [0.0073, 0.073, 0.71, 5.8], "900 K": [0.0059, 0.05, 0.49, 4.2]}, "third": {"300 K": [0.0084, 0.083, 0.79, 5.0], "600 K": [0.0041, 0.041, 0.39, 2.8], "900 K": [0.0028, 0.025, 0.24, 1.9]}}, "undoped_seebeck_coefficient_microvolt_per_K": {"600 K": -139, "900 K": -25}, "undoped_seebeck_coefficient_with_scattering_by_density_of_states_microvolt_per_K": {"600 K": -105, "900 K": 57}, "undoped_seebeck_coefficient_by_axis_microvolt_per_K": {"best conducting": {"600 K": 81, "900 K": 90}, "second": {"600 K": -197, "900 K": -29}, "third": {"600 K": -734, "900 K": -487}}, "undoped_conductivity_over_relaxation_time_1e18_per_ohm_m_s": {"600 K": 3.3e-05, "900 K": 0.0028}, "undoped_conductivity_over_relaxation_time_by_axis_1e18_per_ohm_m_s": {"best conducting": {"600 K": 4.9e-05, "900 K": 0.0043}, "second": {"600 K": 3.5e-05, "900 K": 0.0031}, "third": {"600 K": 1.5e-05, "900 K": 0.001}}, "undoped_carriers_of_each_sign_per_cm3": {"600 K": 2800000000000000.0, "900 K": 3.3e+17}, "fermi_level_above_the_conduction_band_bottom_eV": {"300 K": [-0.14, -0.08, -0.02, 0.06], "600 K": [-0.35, -0.23, -0.11, 0.03], "900 K": [-0.56, -0.39, -0.21, -0.02]}, "conductivity_mass_in_electron_masses": {"300 K": [2.5, 2.5, 2.6, 3.5], "600 K": [4.3, 4.3, 4.4, 5.5], "900 K": [6.4, 6.4, 6.5, 7.7]}, "seebeck_mass_in_electron_masses": {"300 K": [3.9, 3.9, 3.9, 3.6], "600 K": [3.2, 3.2, 3.1, 2.6], "900 K": [2.4, 2.4, 2.4, 2.0]}, "highest_power_factor_over_relaxation_time_1e10_W_per_m_K2_s": {"300 K": 11, "600 K": 11, "900 K": 9.0}, "doping_at_that_power_factor_per_cm3": {"300 K": 4e+20, "600 K": 5e+20, "900 K": 5e+20}, "seebeck_coefficient_at_that_power_factor_microvolt_per_K": {"300 K": -170, "600 K": -196, "900 K": -204}, "gap_of_these_bands_eV": 1.31}, "structure": {"cell": {"a": 9.493, "b": 6.612, "c": 8.338, "beta": 90.5}, "sites": [["Pb", "4e", 0.2771, 0.0459, 0.6174], ["Pd", "2a", 0, 0, 0], ["Br", "4e", 0.0537, 0.193, 0.3453], ["Br", "4e", 0.2452, 0.6156, 0.4737], ["Br", "4e", 0.4418, 0.1466, 0.327]], "relaxed_in": "r²SCAN+rVV10", "starting_structure": "a calculated one from the Materials Project"}, "ground_state": {"method": "r²SCAN+rVV10", "program": "dft", "energy_above_hull_meV_per_atom": 1, "magnetic_order": "none"}, "notes_on_the_results": {"notes": ["The undoped crystal's own electrons and holes change the coefficient by 10 μV/K or more up to 10¹⁸ per cm³ at 900 K, and the second set's often at heavier doping and lower temperature too. Those values hang on the gap, and on giving electrons and holes the same relaxation time. r²SCAN usually makes a gap too narrow. HSE06 gives these bands a gap of 2.34 eV.", "The bands have a gap of 1.31 eV, against a gap of 1.35 eV without spin–orbit coupling.", "Within 0.3 eV of their bottom, the conduction bands have minima at the zone-boundary point k = (0.5, 0.5, 0) (one valley, shared by 2 bands) and at the zone-boundary point k = (0.5, 0, −0.5) (one valley, 0.08 eV higher). Here k is in the reciprocal axes of the conventional cell. Valleys with a barrier of under 15 meV between them count as one. Where two bands cross, the interpolation can make the crossing look like a valley.", "The sums count the calculated bands' states within 1.2 eV of the band edges, with BoltzTraP2's limit on the Fermi function's argument (fd._FD_XMAX) set to 60. For the second set, our script finds the mean squared velocity at each energy in bins of 0.005 meV, on up to eight randomly shifted k-meshes.", "BoltzTraP2 interpolated the bands from 334 k-points that symmetry leaves distinct, and misses further points near the edges by about 1 meV. The crystal's lattice planes lie up to 9.5 Å apart, so each k-point near a band edge was put on a line of 12 across the zone, at right angles to those planes. As a check, the sums were repeated with lines of half as many, and with a Fourier series that is smoother from one line to the next, each time with other random shifts. That changes the given tables of Seebeck coefficients and conductivities by 4% or less, with a coefficient's size taken as at least 86 μV/K and at most 500.", "The undoped values hang on the gap, and the coefficient above all on the assumption that electrons and holes have the same relaxation time. At 900 K the two sets disagree even in its sign, so the bands alone don't settle it. At 600 K they hold only for a perfect crystal, since a real one's defects can outnumber so few carriers. At 300 K so few carriers cross the gap that they aren't given."]}, "run_times": {"this_property": ["r²SCAN single point (18 atoms, 24 k-points): 16 s on 4 vCPUs (AMD EPYC).", "r²SCAN single point (18 atoms, 72 k-points): 13 s on 16 vCPUs (AMD EPYC).", "r²SCAN single point with band energies, 3 runs (18 atoms, 24 k-points): from 8 s (bands at 45 k-points) to 20 s (bands at 73 k-points) on 16 vCPUs (AMD EPYC), summing to 37 s.", "r²SCAN single point with band energies (18 atoms, 24 k-points, bands at 5 k-points): 17 s on 4 vCPUs (AMD EPYC).", "r²SCAN+SOC single point with band energies, 2 runs (18 atoms, 24 k-points): 22 s (bands at 25 k-points) and 2.9 min (bands at 156 k-points) on 16 vCPUs.", "r²SCAN+SOC single point with band energies (18 atoms, 24 k-points, bands at 199 k-points): 4.8 min on 16 vCPUs (Intel Xeon).", "BoltzTraP2, band interpolation and Boltzmann transport, 3 runs (18 atoms, 16 bands): from 11 s (334 irreducible k-points) to 13 s (172 irreducible k-points) on 4 vCPUs (AMD EPYC), summing to 35 s.", "BoltzTraP2, band interpolation and search for valleys (18 atoms, 16 bands, 141 irreducible k-points): 2 s on 4 vCPUs (AMD EPYC).", "Together these used 2.5 vCPU-hours."]}}